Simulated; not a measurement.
{"material": "amorphous NbYO₄ on 4H-SiC", "family": "amorphous insulators on GaN and silicon carbide", "design": {"channel": "4H-SiC", "host": "Y", "guest": "Nb", "share": 0.5, "nitrogen": 0}, "what": "one cell of amorphous NbYO₄", "formula": "Nb16Y16O64", "method": "Quenched from the melt with the learned potential PET-MAD, which also gave the vibrations, and relaxed with its cell in r²SCAN (our DFT code). The gap with vibrations is from one snapshot, so its difference from the gap at rest is noisy. A gap is at Γ. It passes over one filled level for every 20 anions, and up to as many empty ones that are spread over fewer than ten atoms. The number of empty levels that are passed over is 1 in r²SCAN, 1 in HSE06, and in dielectric-dependent PBE0 1 at rest and 2 in the snapshot. So those four gaps may not all end on the same level. With 1 empty level passed over in each, and the same filled ones, the gaps would be 3.56, 4.60, 5.21 and 4.94 eV. Our DFT code is version 0.2.0, and VASP is version 6.6.1, in our patched build r10. PET-MAD gives forces in two ways, as the gradient of its energy and by a quicker direct prediction, which needn't agree with it. This cell was quenched with the gradient, and the glasses in the method's own check against measurements with the direct forces. The optical permittivity is from r²SCAN in VASP.", "check_against_measurements": {"summary": "Barriers for holes were compared with 18 photoemission values from three groups, mostly of simple oxides on GaN. A change of insulator within one group's values was 0.63 eV off, against 1.03 eV for predicting no change, but among the metal oxides alone it was hardly better than predicting no change. Barriers for electrons failed the same check (1.6 eV off, no better than no change), and oxynitrides, the interface's own dipole and the other properties are unchecked.", "properties": {"barrier for holes": {"bar": "missed, with an error in a change of 0.63 eV, where 0.5 was allowed and predicting no change gives 1.03", "least_change_taken_as_resolved": "0.65 eV"}}, "failed": {"barrier for electrons": "an error in a change of 1.63 eV, against a bar of 0.50 and 1.60 for predicting no change"}}, "known_limit": "Against 12 measured cases on GaN and SiC, ten of this method's conduction edges were within about 0.8 eV, as often high as low. MgO's was about 3 eV too low, and that of an oxide of Al and Ti 1.5 eV too high. So a change in the barrier for electrons between insulators was no better than predicting none.", "caveats": ["By our own rule, a cell is partly crystallised if its cations' strongest Bragg peak is over half a perfect crystal's. Glassy ones have 0.15 to 0.4 of it, and some lie between.", "The hybrid's gaps of these glasses can miss those of real films by about 2 eV either way. Silica's is 9.9 eV against a measured 8.9 (Afanas'ev and Stesmans, 2000), and MgO's barriers on GaN are 2.3 eV for holes and 0.1 for electrons, against a measured 1.2 and 2.8 (Supardan and colleagues, 2019)."], "quench_ps": 14.1, "partly_crystallised": false, "density_g_cm3": 4.925, "optical_permittivity_zz": 4.288, "gap_ev": {"r2scan": 3.557, "hse06": 4.599, "dielectric_dependent_pbe0": 5.213, "dielectric_dependent_pbe0_with_vibrations": 5.16}, "cations": {"Nb": {"anions_around": 5.625, "median_bond_angstrom": 1.963}, "Y": {"anions_around": 7.125, "median_bond_angstrom": 2.329}}, "largest_force_left_ev_angstrom": 0.018, "structure_from_learned_potential": {"lattice_angstrom": [[11.039, 0.0, 0.0], [0.0, 11.039, 0.0], [0.0, 0.0, 11.039]], "sites_fractional": [["O", 0.0544, 0.2491, 0.3726], ["Nb", 0.3335, 0.9905, 0.0134], ["O", 0.825, 0.0837, 0.9395], ["O", 0.2019, 0.1488, 0.7492], ["Y", 0.5935, 0.0659, 0.5435], ["O", 0.0153, 0.5391, 0.411], ["O", 0.7861, 0.3585, 0.7884], ["Y", 0.1717, 0.24, 0.9313], ["O", 0.4846, 0.6672, 0.3809], ["O", 0.0295, 0.1502, 0.1011], ["O", 0.3931, 0.0518, 0.6325], ["O", 0.9741, 0.2608, 0.8632], ["O", 0.9572, 0.3426, 0.5862], ["O", 0.7578, 0.6542, 0.9862], ["Nb", 0.9058, 0.1983, 0.4742], ["Nb", 0.7243, 0.7142, 0.144], ["O", 0.9081, 0.6531, 0.1902], ["O", 0.6277, 0.2119, 0.9505], ["Y", 0.6745, 0.3728, 0.6156], ["O", 0.5454, 0.8658, 0.526], ["O", 0.0534, 0.4069, 0.1673], ["O", 0.9445, 0.0951, 0.5931], ["Y", 0.448, 0.8783, 0.7106], ["Y", 0.4055, 0.6786, 0.0235], ["Nb", 0.0603, 0.7095, 0.1314], ["O", 0.0728, 0.8719, 0.1797], ["O", 0.6751, 0.57, 0.2127], ["O", 0.9067, 0.0718, 0.3321], ["O", 0.3743, 0.2749, 0.8437], ["O", 0.3133, 0.5296, 0.4582], ["O", 0.697, 0.6479, 0.7257], ["O", 0.0114, 0.7591, 0.9658], ["Y", 0.8466, 0.9434, 0.6818], ["Nb", 0.41, 0.1386, 0.2442], ["O", 0.767, 0.9531, 0.4887], ["Y", 0.1353, 0.6431, 0.8317], ["O", 0.7943, 0.8558, 0.865], ["O", 0.07, 0.5535, 0.641], ["Y", 0.1554, 0.9301, 0.3702], ["Y", 0.4646, 0.3326, 0.0114], ["O", 0.5327, 0.2423, 0.634], ["O", 0.2653, 0.3812, 0.2974], ["O", 0.8391, 0.3139, 0.0795], ["O", 0.5201, 0.0683, 0.3583], ["Y", 0.9792, 0.9636, 0.0065], ["O", 0.4871, 0.2934, 0.22], ["O", 0.9684, 0.8251, 0.4069], ["O", 0.2659, 0.0937, 0.3111], ["Y", 0.6466, 0.9914, 0.9236], ["Nb", 0.9794, 0.399, 0.7552], ["Y", 0.4804, 0.4694, 0.3325], ["O", 0.9376, 0.5507, 0.8357], ["O", 0.3989, 0.5349, 0.1593], ["Y", 0.1529, 0.4005, 0.4707], ["O", 0.4062, 0.701, 0.6251], ["Nb", 0.7953, 0.2524, 0.9336], ["Y", 0.6332, 0.679, 0.519], ["O", 0.5287, 0.5028, 0.6455], ["Nb", 0.9978, 0.6619, 0.5279], ["O", 0.9292, 0.7509, 0.6867], ["Nb", 0.8399, 0.9084, 0.3411], ["Nb", 0.8216, 0.6901, 0.8288], ["O", 0.8139, 0.8879, 0.1559], ["O", 0.3047, 0.8357, 0.0683], ["Y", 0.5112, 0.8653, 0.308], ["Nb", 0.9751, 0.2676, 0.2094], ["O", 0.4457, 0.9897, 0.8896], ["Nb", 0.329, 0.6936, 0.4747], ["Nb", 0.4898, 0.5883, 0.7851], ["Nb", 0.1559, 0.9854, 0.7248], ["O", 0.2874, 0.3073, 0.5757], ["O", 0.5342, 0.5006, 0.9221], ["O", 0.329, 0.5949, 0.8364], ["O", 0.8278, 0.6392, 0.4961], ["Nb", 0.3685, 0.216, 0.6842], ["O", 0.568, 0.777, 0.1157], ["O", 0.3247, 0.8363, 0.3648], ["Y", 0.8255, 0.5106, 0.3334], ["O", 0.179, 0.6115, 0.026], ["O", 0.1347, 0.4104, 0.8098], ["O", 0.2451, 0.8469, 0.7709], ["O", 0.6509, 0.9949, 0.7296], ["Nb", 0.2281, 0.4791, 0.167], ["O", 0.1674, 0.6314, 0.2454], ["O", 0.177, 0.0252, 0.9536], ["O", 0.6539, 0.4751, 0.4419], ["O", 0.7037, 0.7875, 0.3283], ["O", 0.8442, 0.3153, 0.3184], ["O", 0.0063, 0.9688, 0.799], ["O", 0.7407, 0.2127, 0.5127], ["O", 0.16, 0.7358, 0.5006], ["O", 0.5149, 0.7484, 0.8529], ["O", 0.4646, 0.998, 0.1492], ["O", 0.2659, 0.3816, 0.0335], ["O", 0.3375, 0.1621, 0.0716], ["O", 0.1439, 0.9712, 0.562]]}, "structure_after_r2scan": {"lattice_angstrom": [[10.948, -0.398, 0.134], [-0.398, 11.024, -0.017], [0.134, -0.017, 11.003]], "sites_fractional": [["O", 0.0517, 0.2503, 0.3689], ["Nb", 0.3405, 0.0041, 0.012], ["O", 0.7952, 0.0704, 0.9363], ["O", 0.1801, 0.1713, 0.7384], ["Y", 0.603, 0.0535, 0.5404], ["O", 0.016, 0.5391, 0.4142], ["O", 0.7852, 0.3494, 0.784], ["Y", 0.1616, 0.2437, 0.929], ["O", 0.496, 0.6779, 0.3719], ["O", 0.0261, 0.1484, 0.0984], ["O", 0.352, 0.0478, 0.67], ["O", 0.9661, 0.2602, 0.8664], ["O", 0.974, 0.3397, 0.5894], ["O", 0.7604, 0.6316, 0.9847], ["Nb", 0.9044, 0.2072, 0.4781], ["Nb", 0.736, 0.7016, 0.1398], ["O", 0.9083, 0.651, 0.1907], ["O", 0.6155, 0.2475, 0.9567], ["Y", 0.656, 0.3716, 0.6262], ["O", 0.486, 0.8753, 0.5099], ["O", 0.0461, 0.4082, 0.168], ["O", 0.9246, 0.0898, 0.5851], ["Y", 0.437, 0.8729, 0.7189], ["Y", 0.4051, 0.682, 0.0147], ["Nb", 0.0678, 0.7182, 0.13], ["O", 0.0891, 0.8804, 0.1784], ["O", 0.6704, 0.5645, 0.2182], ["O", 0.8823, 0.0727, 0.3347], ["O", 0.3635, 0.2712, 0.855], ["O", 0.3165, 0.5525, 0.4696], ["O", 0.6821, 0.6125, 0.7197], ["O", 0.0211, 0.7636, 0.9675], ["Y", 0.8445, 0.9359, 0.6892], ["Nb", 0.4472, 0.1406, 0.2438], ["O", 0.7578, 0.9085, 0.4975], ["Y", 0.1349, 0.6547, 0.8292], ["O", 0.797, 0.8344, 0.8678], ["O", 0.0719, 0.5652, 0.6396], ["Y", 0.1749, 0.9257, 0.3682], ["Y", 0.4575, 0.3499, 0.0214], ["O", 0.5268, 0.2115, 0.629], ["O", 0.2611, 0.3991, 0.3042], ["O", 0.8334, 0.2931, 0.0861], ["O", 0.5627, 0.0654, 0.3434], ["Y", 0.9774, 0.9635, 0.0001], ["O", 0.4982, 0.3078, 0.2306], ["O", 0.9795, 0.8303, 0.4014], ["O", 0.3078, 0.0877, 0.326], ["Y", 0.6314, 0.9298, 0.9356], ["Nb", 0.9765, 0.3963, 0.7593], ["Y", 0.4706, 0.4797, 0.3395], ["O", 0.9335, 0.5511, 0.8338], ["O", 0.3973, 0.5444, 0.1609], ["Y", 0.1585, 0.4086, 0.4812], ["O", 0.4591, 0.6854, 0.6228], ["Nb", 0.7803, 0.2403, 0.9357], ["Y", 0.646, 0.7043, 0.5089], ["O", 0.481, 0.4339, 0.6957], ["Nb", 0.0069, 0.667, 0.5233], ["O", 0.9205, 0.7441, 0.6849], ["Nb", 0.8474, 0.904, 0.3397], ["Nb", 0.8126, 0.6703, 0.8202], ["O", 0.8337, 0.8779, 0.1547], ["O", 0.3184, 0.8471, 0.0684], ["Y", 0.5213, 0.8694, 0.2789], ["Nb", 0.9659, 0.2633, 0.2078], ["O", 0.4513, 0.9962, 0.8862], ["Nb", 0.3534, 0.7187, 0.4734], ["Nb", 0.4859, 0.5813, 0.7747], ["Nb", 0.165, 0.9961, 0.7143], ["O", 0.2961, 0.3088, 0.5655], ["O", 0.5165, 0.5252, 0.9324], ["O", 0.329, 0.617, 0.8249], ["O", 0.8344, 0.6444, 0.4884], ["Nb", 0.362, 0.2274, 0.6897], ["O", 0.5896, 0.7809, 0.0977], ["O", 0.3322, 0.8232, 0.3331], ["Y", 0.8202, 0.5073, 0.3385], ["O", 0.1852, 0.6198, 0.0259], ["O", 0.1313, 0.4232, 0.8149], ["O", 0.2307, 0.8408, 0.7588], ["O", 0.6423, 0.963, 0.7196], ["Nb", 0.223, 0.488, 0.1699], ["O", 0.1617, 0.6374, 0.2447], ["O", 0.1875, 0.0332, 0.9461], ["O", 0.6384, 0.4884, 0.4625], ["O", 0.7033, 0.7853, 0.3172], ["O", 0.8414, 0.3143, 0.3264], ["O", 0.0096, 0.9764, 0.7977], ["O", 0.739, 0.2217, 0.5231], ["O", 0.1787, 0.7504, 0.4998], ["O", 0.5251, 0.7623, 0.8576], ["O", 0.4966, 0.0092, 0.1302], ["O", 0.2569, 0.3836, 0.04], ["O", 0.3528, 0.1654, 0.0881], ["O", 0.1297, 0.9787, 0.5567]]}, "run_times": ["r²SCAN and HSE06 on the channel's crystal in our DFT code (8 atoms): 8 s on 16 vCPUs (Intel Xeon).", "melt and quench of the insulator on the channel with PET-MAD, 10 runs (270 atoms): 675 to 1,665 s each on 16 vCPUs (AMD EPYC, Intel Xeon).", "r²SCAN relaxation of the stack in our DFT code, 10 runs (366 atoms): 184 to 508 s each on 16 vCPUs (AMD EPYC, Intel Xeon).", "melt, quench and vibrations of the glass with PET-MAD, on its energy's gradient, 6 runs (96 atoms): 2,580 to 2,830 s each on 4 vCPUs (AMD EPYC).", "r²SCAN relaxation of the glass in our DFT code, 6 runs (96 atoms): 175 to 1,044 s each on 16 vCPUs (AMD EPYC, Intel Xeon).", "levels of the glass in our DFT code, once with HSE06 and twice with dielectric-dependent PBE0, 6 runs (96 atoms): 197 to 313 s each on 16 vCPUs (AMD EPYC)."]}